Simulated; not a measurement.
{"title": "A matched pair for the selective deposition of Ru: Ru(EtCp)₂, with benzaldehyde as the inhibitor, on Cu(111) and on SiOCH", "precursor": "Ru(EtCp)₂ [bis(ethylcyclopentadienyl)ruthenium]", "inhibitor": "benzaldehyde", "series": ["Selective deposition: Ru(EtCp)₂ [bis(ethylcyclopentadienyl)ruthenium], after each inhibitor, on two surfaces. The first is bare Cu(111), and the second is methylated amorphous SiO₂ (a model of SiOCH), with 2.8 Si–CH₃ and 1.4 OH per nm²"], "method": "Plane-wave PAW DFT, on periodic slabs. Learned potentials quenched any glass and proposed the poses and paths, and r²SCAN+rVV10 refined the lowest, so it gives the structures, bond lengths and charges. The other functionals' energies are single points on those structures, with hybrids only where the slab has a gap. A lower pose or path may exist, and only a few sorts of first reaction were searched. On a layer those were up to three sorts at what is left of the surface, and one attack on the inhibitor.", "known_errors": "Such calculations failed our test of whether they predict a measured selectivity. A kinetic rule, which we fixed beforehand, turned their energies into a call of growth on one surface, on the other, or with no selectivity. It was right for 22 of 50 published cases (44%), where always saying “no selectivity” is right for 25. Of the 25 selective cases it got 6 and had 3 backwards, and it called 9 of the other 25 selective. Where all the functionals agreed it was right for 19 of 38. On 24 further cases it got 11, as does that same guess. This tests the slabs, the energies and that rule together, and says nothing of any one energy's accuracy. The simpler comparisons of rates that are given here weren't tested themselves, and neither they nor the methods' agreement should be read as a forecast of whether or where a film grows. Each surface is one small, ideal patch, which is taken to stay as it is. A rate is that of the most reactive site that was found, however scarce, so a face with few such sites can seem as reactive as one with many. Steps, grain boundaries, dirt, later reactions, the precursor's decomposition in the gas and the growth of nuclei are left out, so a ratio of first steps' rates isn't a film's selectivity. This method's transition states missed our check against measurements: r²SCAN+rVV10 put 18 of 19, mostly of small molecules on silicon and metals, lower against the gas than experiments do, and was off by 0.38 eV on average (76% of their mean size, or 3.7 decades in a rate at 250 °C), and rev-vdW-DF2 by 0.30 eV (59%). A second check judged r²SCAN+rVV10's mean errors by pass marks that we fixed beforehand. Its measurements are mostly of small molecules, and its desorptions mostly of weakly bound ones, near 200 K. The 55 free-energy barriers to desorption from metals were 22% off, mostly too high, which passes, but is no better than guessing one value for all (rev-vdW-DF2 was 30% off, mostly too low, and misses). Without Au and Ag r²SCAN+rVV10's error is 32%, which would miss. The 31 on bare oxides and graphite were 18% off, which passes (rev-vdW-DF2 was 29% off, and misses). The 20 prefactors of desorption were 1.5 decades off, mostly too high, which only just passes, but is no better than guessing one value for all. The 16 free-energy barriers to a first reaction on metals were 26% off, mostly too low, which misses (rev-vdW-DF2 was 26% off, mostly too low, and misses). The 14 free-energy barriers to a layer's decomposition on metals were 51% off, mostly too high, which misses, and is no better than guessing one value for all (rev-vdW-DF2 was 50% off, and misses). The worst was four times too high, in a perfect layer that left its fragments no free site, and 3 more layers gave no value. The 10 chances that a precursor reacts at a collision were 4.2 decades off, too high in 8, which misses, and is no better than guessing one value for all (rev-vdW-DF2 was 4.0 decades off, too high in 8, and misses). About half of those references are our estimates from the dose that saturates a face, whereas the calculation is for its best site. The 12 chances that H₂ or CH₄ reacts at a collision with a metal were 1.6 decades off, too high in 12, which passes (rev-vdW-DF2 was 1.0 decades off, too high in 10, and passes). The 43 full layers' densities were 27% off, which misses. On metals the outcome was right for 42 of 43 molecules that react on heating, and 18 of 27 that leave whole, which misses. Another 5 of its slowest cases hadn't ended. No rate was checked for a precursor of Mo, Ru or Hf, on a native oxide, or for any precursor on a layer. The SiOCH slab may not be in its lowest form. ", "definitions": "Energies are electronic ones, in eV, with no zero-point term. A binding energy, a top and a reaction energy count from the surface and the molecule apart, and are negative where they lie lower. A reaction's top is its highest saddle, or what stands in for one, and its products may lie higher still. Its barrier is that top above the whole molecule's bound state, as it's given. No barrier was searched between that state and the gas or a path's start, so the desorption barrier is taken as the binding's size. A reaction's values are those of the site where its path was followed, and its product may lie lower at another. A table of the fastest reaction's rates takes each method's own fastest at each temperature. But on a layer each reaction's way in from the gas was followed too, and gives the top where it's the harder step. A star marks what is bound to the surface, and ·H a molecule or ligand that has taken up a hydrogen.", "rates": {"about": "Rates are by transition-state theory, from each named method's energies on r²SCAN+rVV10's structures, with a value for each temperature. The spread is the range of the methods' logarithms. rev-vdW-DF2 and optB88-vdW are close kin, so their agreement shows little. Gases are ideal, with their translation, rigid rotation, symmetry number and spin. Calculated vibrations are r²SCAN+rVV10's harmonic ones, of the whole molecule and of the surface's light atoms that it engages. A small imaginary one counts as real, and any under 50 cm⁻¹ is raised to that. Estimated vibrations come from a rule of ours, which turns a gas's rigid motions into soft vibrations and is fitted to calculated ones, so their prefactors are only typical ones. On 919 calculated states, most of them outside that fit, it misses the free energy's thermal part by 12% on average (about 13-fold in a rate at 280 °C), and by far more with bulky ligands, so it's shifted to match a like calculated state where there is one. Every site is taken to cover 0.2 nm², to match the calculated one, to ignore its neighbours and to trap each molecule that strikes it while it's empty. Desorption follows from that by detailed balance. “At once” marks a constant over kT/h, about 10¹³ s⁻¹, where this theory fails and no spread is given. A reaction's rate is how fast an unreacted site is converted for good, if that were its only reaction. A product can fall back until its by-product leaves, or until a further step uses it up, which is assumed to take a second. Only the time that a site spends unreacted is counted, so a rate can exceed that step's. An H atom that splits off an arriving molecule on a metal is assumed not to return. The rate includes the wait for a molecule, so it can't exceed the collisions, and methods that all reach that limit may still differ on the barrier. Tunnelling, other conformers and a weakly bound molecule's free gliding are left out, so the spread isn't the whole error. These are single steps on an ideal face, and not rates of growth.", "celsius": [150, 250, 350], "pressures_Pa": {"precursor": 10, "inhibitor": 100}}, "surfaces": {"Cu(111)": {"is": "bare Cu(111)", "work_function_eV": {"r²SCAN+rVV10": 4.93}}, "SiOCH": {"is": "methylated amorphous SiO₂ (a model of SiOCH), with 2.8 Si–CH₃ and 1.4 OH per nm²", "note": "This is one patch of 1.5 nm² of one glass, whose sites differ from each other and from other patches'. It has strained small rings, and hollows about 5 Å deep. Its methyls are all on top, where a real low-k film also has them inside, and often pores.", "slab's_band_edges_from_the_vacuum_eV": {"r²SCAN+rVV10": {"highest_filled": -7.73, "lowest_empty": -1.43}, "HSE06-D3(BJ)": {"highest_filled": -8.57, "lowest_empty": -1.24}}}}, "precursor_on_the_clean_surfaces": {"Cu(111)": {"cell": "0.88 nm², 64 atoms before the gas, 4×4 k-points and 510 eV", "whole_molecule": {"held_by": "no bond or hydrogen bond, going by distances", "shortest_distances_Å": {"its H to the face's Cu": 2.29}, "bader_charge_of_the_bound_molecule_e": -0.06, "binding_energy_eV": {"r²SCAN+rVV10": -1.11, "rev-vdW-DF2": -0.88, "optB88-vdW": -1.16, "spread": "0.28 eV (25%)"}, "vibrations": "calculated", "desorption": {"log10_prefactor_per_second_at_250_C": 16.8, "log10_rate_constant_per_second": {"r²SCAN+rVV10": [4.1, 6.6, 8.2], "rev-vdW-DF2": [6.8, 8.8, 10.0], "optB88-vdW": [3.6, 6.1, 7.8], "spread": [3.2, 2.7, 2.2]}}}, "fastest_reaction_by_r²SCAN+rVV10_at_250_C": {"equation": "Ru(EtCp)₂ → C₁₄H₁₇Ru* + H*, by C–H scission", "doubts": ["Some of these results are doubtful; see the notes after them."], "sort": "scission of one of its C–H bonds", "lengths_at_its_top_Å": {"C–H, parting": 1.61}, "bader_charge_of_the_gas's_atoms_at_its_end_e": -0.65, "barrier_eV": {"r²SCAN+rVV10": 1.07, "rev-vdW-DF2": 1.22, "optB88-vdW": 1.33, "spread": "0.26 eV (24%)"}, "top_eV": {"r²SCAN+rVV10": -0.04, "rev-vdW-DF2": 0.34, "optB88-vdW": 0.17, "spread": "0.38 eV"}, "reaction_energy_eV": {"r²SCAN+rVV10": -1.02, "rev-vdW-DF2": -0.47, "optB88-vdW": -0.62, "spread": "0.55 eV (54%)"}, "vibrations": "calculated and estimated", "log10_prefactor_per_second_at_250_C": 12.4, "notes_on_the_results": {"doubts": ["By r²SCAN+rVV10 at 250 °C its H could return within a second, so its rate holds only if that H is carried off.", "On its path the molecule comes near its periodic image, so the values include that contact."]}}, "log10_rate_of_the_fastest_reaction_per_site_per_second": {"r²SCAN+rVV10": [1.4, 1.3, 1.0], "rev-vdW-DF2": [-2.8, -2.4, -2.1], "optB88-vdW": [-1.5, -0.8, -0.7], "spread": [4.2, 3.7, 3.1]}, "other_reactions": [{"equation": "Ru(EtCp)₂ → Ru(EtCp)* + EtCp*", "doubts": ["Its top is the highest structure on the lowest way through all that DFT's search calculated, and may be no true saddle.", "Some of these results are doubtful; see the notes after them."], "r²SCAN+rVV10": {"top_eV": 0.21, "reaction_energy_eV": -0.8}, "notes_on_the_results": {"doubts": ["At 250 °C its product mostly falls back.", "On its path the molecule comes near its periodic image, so the values include that contact."]}}]}, "SiOCH": {"cell": "1.45 nm², 109 atoms before the gas, 1×1 k-points and 540 eV", "whole_molecule": {"held_by": "no bond or hydrogen bond, going by distances", "shortest_distances_Å": {"its C to the face's H": 2.1}, "bader_charge_of_the_bound_molecule_e": 0.03, "binding_energy_eV": {"r²SCAN+rVV10": -0.84, "rev-vdW-DF2": -0.77, "optB88-vdW": -1.1, "HSE06-D3(BJ)": -0.97, "ωB97M-V": -0.9, "spread": "0.33 eV (39%)"}, "vibrations": "calculated", "desorption": {"log10_prefactor_per_second_at_250_C": 17.3, "log10_rate_constant_per_second": {"r²SCAN+rVV10": [8.6, 10.3, 11.4], "rev-vdW-DF2": [9.3, 10.9, 11.9], "optB88-vdW": [5.5, 7.8, 9.3], "HSE06-D3(BJ)": [7.0, 9.0, 10.3], "ωB97M-V": [7.8, 9.6, 10.8], "spread": [3.8, 3.1, 2.6]}}}, "fastest_reaction_by_r²SCAN+rVV10_at_250_C": {"equation": "O–H* + Ru(EtCp)₂ → O–Ru(EtCp)* + EtCpH", "doubts": ["Some of these results are doubtful; see the notes after them."], "sort": "exchange of its EtCp with the face's O–H", "lengths_at_its_top_Å": {"O–H, parting": 1.24, "H–C, forming": 1.35, "Ru–O, forming": 2.17}, "barrier_eV": {"r²SCAN+rVV10": 2.02, "rev-vdW-DF2": 1.98, "optB88-vdW": 1.91, "HSE06-D3(BJ)": 2.21, "ωB97M-V": 2.35, "spread": "0.44 eV (22%)"}, "top_eV": {"r²SCAN+rVV10": 1.18, "rev-vdW-DF2": 1.2, "optB88-vdW": 0.81, "HSE06-D3(BJ)": 1.24, "ωB97M-V": 1.44, "spread": "0.63 eV (53%)"}, "reaction_energy_with_the_by_product_in_the_gas_eV": {"r²SCAN+rVV10": 1.98, "rev-vdW-DF2": 1.89, "optB88-vdW": 1.57, "HSE06-D3(BJ)": 1.96, "ωB97M-V": 2.02, "spread": "0.45 eV (23%)"}, "desorption_barrier_of_the_by_product_eV": {"r²SCAN+rVV10": 1.73, "rev-vdW-DF2": 1.62, "optB88-vdW": 1.71, "HSE06-D3(BJ)": 1.57, "ωB97M-V": 1.57, "spread": "0.16 eV (9%)"}, "vibrations": "calculated", "log10_prefactor_per_second_at_250_C": 12.2, "notes_on_the_results": {"doubts": ["A stretch of its way has no located saddle, and a higher one may lie there."]}}, "log10_rate_of_the_fastest_reaction_per_site_per_second": {"r²SCAN+rVV10": [-18.6, -14.5, -11.5], "rev-vdW-DF2": [-17.8, -13.6, -10.9], "optB88-vdW": [-13.9, -10.6, -8.3], "HSE06-D3(BJ)": [-18.7, -14.3, -11.4], "ωB97M-V": [-19.5, -15.1, -12.5], "spread": [5.6, 4.5, 4.2]}}}, "inhibitor_on_the_clean_surfaces": {"Cu(111)": {"cell": "0.88 nm², 64 atoms before the gas, 4×4 k-points and 540 eV", "whole_molecule": {"held_by": "1 bond between its O and the face's Cu and 3 bonds between its C and the face's Cu", "shortest_distances_Å": {"its O to the face's Cu": 2.02, "its C to the face's Cu": 2.16}, "its_most_stretched_bond": "O–C, by 6%", "bader_charge_of_the_bound_molecule_e": -0.62, "binding_energy_eV": {"r²SCAN+rVV10": -1.09, "rev-vdW-DF2": -0.46, "optB88-vdW": -0.39, "spread": "0.70 eV (64%)"}, "vibrations": "calculated", "desorption": {"log10_prefactor_per_second_at_250_C": 17.9, "log10_rate_constant_per_second": {"r²SCAN+rVV10": [5.0, 7.5, 9.2], "rev-vdW-DF2": [12.6, "at once", "at once"], "optB88-vdW": ["at once", "at once", "at once"]}}}, "fastest_reaction_by_r²SCAN+rVV10_at_250_C": {"equation": "benzaldehyde → C₇H₅O* + H*, by C–H scission", "doubts": ["Some of these results are doubtful; see the notes after them."], "sort": "scission of one of its C–H bonds", "lengths_at_its_top_Å": {"C–H, parting": 1.62}, "bader_charge_of_the_gas's_atoms_at_its_end_e": -0.76, "barrier_eV": {"r²SCAN+rVV10": 1.07, "rev-vdW-DF2": 0.82, "optB88-vdW": 0.73, "spread": "0.34 eV (32%)"}, "top_eV": {"r²SCAN+rVV10": -0.02, "rev-vdW-DF2": 0.36, "optB88-vdW": 0.34, "spread": "0.38 eV"}, "reaction_energy_eV": {"r²SCAN+rVV10": -0.54, "rev-vdW-DF2": -0.04, "optB88-vdW": -0.05, "spread": "0.50 eV (93%)"}, "vibrations": "calculated", "log10_prefactor_per_second_at_250_C": 14.1, "notes_on_the_results": {"doubts": ["By r²SCAN+rVV10 at 250 °C its H could return within a second, so its rate holds only if that H is carried off."]}}, "log10_rate_of_the_fastest_reaction_per_site_per_second": {"r²SCAN+rVV10": [2.1, 2.3, 2.2], "rev-vdW-DF2": [-1.9, -1.3, -0.9], "optB88-vdW": [-1.7, -1.2, -0.8], "spread": [4.0, 3.6, 3.1]}}, "SiOCH": {"cell": "1.45 nm², 109 atoms before the gas, 1×1 k-points and 540 eV", "doubts": ["Some of these results are doubtful; see the notes after them."], "whole_molecule": {"held_by": "1 hydrogen bond between its O and the face's H", "shortest_distances_Å": {"its O to the face's H": 1.79}, "bader_charge_of_the_bound_molecule_e": 0.03, "binding_energy_eV": {"r²SCAN+rVV10": -0.85, "rev-vdW-DF2": -0.78, "optB88-vdW": -1.01, "HSE06-D3(BJ)": -0.92, "ωB97M-V": -0.89, "spread": "0.23 eV (27%)"}, "vibrations": "calculated", "desorption": {"log10_prefactor_per_second_at_250_C": 17.6, "log10_rate_constant_per_second": {"r²SCAN+rVV10": [8.8, 10.5, 11.7], "rev-vdW-DF2": [9.6, 11.2, 12.2], "optB88-vdW": [6.9, 8.9, 10.3], "HSE06-D3(BJ)": [8.0, 9.9, 11.1], "ωB97M-V": [8.3, 10.1, 11.3], "spread": [2.7, 2.3, 1.9]}}}, "fastest_reaction_by_r²SCAN+rVV10_at_250_C": {"equation": "O–H* + benzaldehyde → O–(benzaldehyde·H)*", "doubts": ["Some of these results are doubtful; see the notes after them."], "sort": "addition of the face's O–H across its C=O bond", "lengths_at_its_top_Å": {"O–H, parting": 1.76, "H–O, forming": 1.0, "C–O, forming": 2.19}, "bader_charge_of_the_gas's_atoms_at_its_end_e": 0.02, "barrier_eV": {"r²SCAN+rVV10": 1.57, "rev-vdW-DF2": 1.45, "optB88-vdW": 1.47, "HSE06-D3(BJ)": 1.65, "ωB97M-V": 1.74, "spread": "0.29 eV (18%)"}, "top_eV": {"r²SCAN+rVV10": 0.72, "rev-vdW-DF2": 0.67, "optB88-vdW": 0.46, "HSE06-D3(BJ)": 0.74, "ωB97M-V": 0.85, "spread": "0.39 eV (54%)"}, "reaction_energy_eV": {"r²SCAN+rVV10": -0.59, "rev-vdW-DF2": -0.49, "optB88-vdW": -0.65, "HSE06-D3(BJ)": -0.72, "ωB97M-V": -0.67, "spread": "0.23 eV (39%)"}, "vibrations": "calculated", "log10_prefactor_per_second_at_250_C": 12.2, "notes_on_the_results": {"doubts": ["By r²SCAN+rVV10 at 250 °C its product mostly falls back, so its rate rests on the assumed further step, and would be higher if that is quicker."]}}, "log10_rate_of_the_fastest_reaction_per_site_per_second": {"r²SCAN+rVV10": [-10.0, -9.0, -9.6], "rev-vdW-DF2": [-9.6, -9.9, -10.4], "optB88-vdW": [-7.4, -8.4, -9.2], "HSE06-D3(BJ)": [-10.2, -8.4, -8.6], "ωB97M-V": [-11.5, -9.4, -9.0], "spread": [4.1, 1.5, 1.8]}, "other_reactions": [{"equation": "benzaldehyde → C₇H₆O(CH₃)*, with what it took from the face in brackets", "r²SCAN+rVV10": {"top_eV": 2.06, "reaction_energy_eV": -1.71}}], "notes_on_the_results": {"doubts": ["The search for poses also met a reacted state (benzaldehyde → C₇H₆O(CH₃)*, with what it took from the face in brackets) at about -1.9 eV in r²SCAN+rVV10, below the bound molecule and every product on the surface that is given. No path to it is given, so the molecule may be held more firmly than these values and rates suggest."]}}}, "inhibitor_layers": {"Cu(111)": {"form": "a layer of C₇H₅O from benzaldehyde, held by C–Cu and O–Cu bonds (benzaldehyde → C₇H₅O* + ½ H₂)", "molecules_in_the_cell": 7, "molecules_per_nm2": 4.7, "height_Å": 6.6, "bonds_to_the_face": {"O–Cu": {"for_each_molecule": 1.1, "mean_Å": 2.08}, "C–Cu": {"for_each_molecule": 1.0, "mean_Å": 1.94}}, "share_of_the_face_hidden_from_above": 0.99, "widest_opening_from_above_Å": 0.3, "widest_opening_with_one_missing_Å": 2.8, "energy_of_adding_the_first_eV": {"r²SCAN+rVV10": -0.24, "rev-vdW-DF2": 0.1, "optB88-vdW": 0.03, "spread": "0.34 eV (142%)"}, "notes_on_the_results": {"doubts": ["By r²SCAN+rVV10 this form wouldn't be taken up in 100 s at 100 Pa and then stay for a second, between 100 and 300 °C, so the layer may not form.", "At 200 °C, with the inhibitor at 100 Pa and what it gives off at 0.1 Pa, this layer's free energy is about 0.8 eV a cell above that of the clean face, by r²SCAN+rVV10 and a lone molecule's thermal terms. So it would fill only with more of the inhibitor, or less of that gas."]}}, "SiOCH": {"no_layer": "No layer was built, since by r²SCAN+rVV10 the whole molecule leaves within a second even at 100 °C, and no reaction that was found would leave a lasting product within an hour at 1 kPa and up to 400 °C."}}, "precursor_on_a_full_layer": {"Cu(111)": "It wasn't calculated, since this layer isn't shown to stay at any of these temperatures, by any of the methods."}, "precursor_on_a_layer_with_one_molecule_missing": {"Cu(111)": "It wasn't calculated, since this layer isn't shown to stay at any of these temperatures, by any of the methods."}, "comparison": {"about": "These are calculated steps on ideal slabs, and no forecast of whether or where a film grows, even where the methods agree. A rule that we built on such steps called 22 of 50 published cases of selective deposition rightly (44%), where always saying “no selectivity” gets 25. What follows comes from the same states as the rates above. The precursor's uptake is how often an empty site gains it for at least a second. Where the bound molecule stays that long, every collision is assumed to count, less any that a calculated saddle before that state turns back. Otherwise it's the collisions times the chance of its likeliest reaction that leaves its central atom there. It has a range where a product can fall back or carry that atom off, or where the whole molecule, if it ignored its neighbours, would fill most sites but leaves within a second, as the further step that uses that state up takes a second or no time. Where r²SCAN+rVV10 has a by-product leave within that second, its calculated exit is the further step, and gives no range. By our own criterion the inhibitor stays where a lone molecule takes the layer's form within 100 s at 100 Pa, and then can't return to the gas within a second. A form that loses an H to a metal, or an acidic one to a bare metallic nitride's N or a metal's adsorbed O (whose hop to the metal is assumed), stays instead unless it's over 0.2 eV uphill in free energy, with that H adsorbed or gone as H₂ at 0.1 Pa, and always where we lack the H's energy. The layer is then taken to be complete, unless heat removes one of its molecules, or takes one over the top of a scission on a metal (other than a β hydrogen's), within a second, which may only thin it, and the precursor then has no rate. Nor has it where a form that wouldn't last crosses such a top, or loses one of two fragments other than H, sooner than it returns to the gas. Otherwise, where no form stays the surface is taken to be clean, though a few molecules may still break there, and where only another form does, whose layer wasn't calculated, the precursor has no rate. A layer is full by our own cut-off on what a further molecule gains, and a missing molecule's site is as it was before the inhibitor came. Further bonds, cross-links and reactions of a molecule's leftover ligands are left out, and only a few sorts of loss were searched. A form that has given off a by-product is assumed not to return, though on a hydroxylated oxide it might, by taking a neighbouring OH's proton.", "the_inhibitor's_fate": {"Cu(111)": {"r²SCAN+rVV10": ["doesn't stay", "doesn't stay", "doesn't stay"], "rev-vdW-DF2": ["doesn't stay", "doesn't stay", "doesn't stay"], "optB88-vdW": ["doesn't stay", "doesn't stay", "doesn't stay"]}, "SiOCH": {"r²SCAN+rVV10": ["reacts too slowly to stay", "reacts too slowly to stay", "reacts too slowly to stay"], "rev-vdW-DF2": ["reacts too slowly to stay", "reacts too slowly to stay", "reacts too slowly to stay"], "optB88-vdW": ["reacts too slowly to stay", "reacts too slowly to stay", "reacts too slowly to stay"], "HSE06-D3(BJ)": ["reacts too slowly to stay", "reacts too slowly to stay", "reacts too slowly to stay"], "ωB97M-V": ["reacts too slowly to stay", "reacts too slowly to stay", "reacts too slowly to stay"]}}, "log10_of_the_precursor's_uptake_on_Cu(111)_over_that_on_SiOCH": {"without the inhibitor": {"r²SCAN+rVV10": ["16.4 to 22.8", 15.8, 12.6], "rev-vdW-DF2": ["12.1 to 15.0", 11.2, 8.9], "optB88-vdW": ["9.4 to 18.1", 9.8, 7.6], "spread": [7.8, 6.0, 5.0]}}, "at_250_C": {"the inhibitor": "By r²SCAN+rVV10, on Cu(111) the inhibitor doesn't stay, and on SiOCH it reacts too slowly to stay. On SiOCH the inhibitor might stay by a reaction that was only partly calculated.", "without the inhibitor": "By r²SCAN+rVV10, on Cu(111) the precursor is taken up by reacting (Ru(EtCp)₂ → C₁₄H₁₇Ru* + H*, by C–H scission), at about 10^1 s⁻¹. On Cu(111) that holds only if the H that it loses doesn't return. On SiOCH the precursor is taken up by reacting (O–H* + Ru(EtCp)₂ → O–Ru(EtCp)* + EtCpH), at under 10^-10 s⁻¹. On SiOCH part of that reaction's way has no calculated top, so the rate may be too high. Its calculated uptake is at least tenfold faster on Cu(111) by all 3 methods."}}, "run_times": {"about": "Measured hours of all the calculations that this pair draws on, most of which other records share. A card is a GPU.", "programs": ["dft", "dft", "PET-MAD-S 1.6.0", "simple-dftd3 1.7"], "r²SCAN+rVV10": {"core_hours": 1022.88, "card_hours": 0.04}, "rev-vdW-DF2": {"core_hours": 69.32}, "optB88-vdW": {"core_hours": 65.54}, "HSE06-D3(BJ)": {"core_hours": 0.17, "card_hours": 0.06}, "ωB97M-V": {"core_hours": 0.58, "card_hours": 0.14}, "searches, and other runs": {"core_hours": 281.97, "card_hours": 0.15}}}